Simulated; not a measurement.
{"formula": "ScGaBr4", "space_group": "C2/m", "property": "effective masses", "method": {"name": "r²SCAN+rVV10 without spin–orbit coupling or phonons, as the bare bands' conductivity masses, averaged over each edge's carriers at 300 K", "program": "The DFT code and BoltzTraP2 26.3.1", "known_error": "In our tests against HSE06 with spin–orbit coupling, r²SCAN's mean masses were 8% off for the electrons of 12 semiconductors and 13% off for the holes of nine, which were mostly too light."}, "notes": ["The layers lie in the bc plane.", "A carrier's mass is the harmonic mean over directions.", "The distance to the next band is the least at one k-point, among the states within 0.1 eV of the edge.", "Values are capped at 50 mₑ. A heavier mass is only rough, and the interpolation's noise can make it far too light.", "Coordinates of k are in the reciprocal axes of the conventional cell.", "The remaining notes are on the crystal's structure and ground state.", "The gap of a halide in r²SCAN+rVV10 is typically 25 to 35% too narrow, by our tests."], "values": {"electron_mass_mₑ": 1.8, "electron_masses_by_direction_mₑ": {"along b": 0.6, "at 13° from the normal to the ab plane": "over 50", "at 13° from a": "over 50"}, "electron_mass_within_layers_mₑ": 1.2, "electron_density_of_states_mass_mₑ": 8.5, "effective_density_of_conduction_states_at_300_K_per_cm3": 6.2e+20, "conduction_bottom_at": "Γ", "distance_to_the_next_conduction_band_eV": 0.74, "hole_mass_mₑ": 0.6, "hole_masses_by_direction_mₑ": {"at 8° from c": 0.3, "along b": 0.84, "at 8° from the normal to the bc plane": 1.9}, "hole_mass_within_layers_mₑ": 0.45, "hole_density_of_states_mass_mₑ": 0.74, "effective_density_of_valence_states_at_300_K_per_cm3": 1.6e+19, "valence_top_at": "zone-boundary point k = (0, 0, 0.5)", "distance_to_the_next_valence_band_eV": 1.49}, "structure": {"cell": {"a": 14.05, "b": 3.941, "c": 7.621, "beta": 120.01}, "sites": [["Sc", "2a", 0, 0, 0], ["Ga", "2d", 0, 0.5, 0.5], ["Br", "4i", 0.1225, 0, 0.8364], ["Br", "4i", 0.3743, 0, 0.7441]], "relaxed_in": "r²SCAN+rVV10", "starting_structure": "a calculated one from the Alexandria database"}, "ground_state": {"method": "r²SCAN+rVV10", "program": "dft", "energy_above_hull_meV_per_atom": 88, "magnetic_order": "none"}, "notes_on_the_results": {"notes": ["The conduction band comes within 0.02 eV of its bottom at the zone-boundary point k = (0, 0, 0.5) too.", "Electrons, whose edge lies at Γ: 0.60 mₑ along b, 330 at 13° from the normal to the ab plane and 1400 at 13° from a, with a harmonic mean of 1.79. Within the layers the mass runs from 0.60 mₑ along b to 500 along c, with a harmonic mean of 1.20, or 1.18 with the heavier counted as 50. Their band comes within 0.02 eV of that edge at the zone-boundary point k = (0, 0, 0.5), where the gap counts as direct. Their density-of-states mass, with all bands and valleys, is 8.50 mₑ. At the edge's own wavevector, the next band lies 0.88 eV higher. Among the states within 0.1 eV of the edge, that vertical distance falls to about 0.74 eV."]}, "run_times": {"this_property": ["r²SCAN+rVV10 single point with band energies (6 atoms, 48 k-points, bands at 85 k-points): 18 s on 4 vCPUs (Intel Xeon).", "r²SCAN+rVV10 single point with band energies, 4 runs (6 atoms, 48 k-points): from 5 s (bands at 289 k-points) to 10 s (bands at 320 k-points) on 16 vCPUs, summing to 33 s.", "BoltzTraP2, band interpolation and Boltzmann transport (6 atoms, 2 bands, 590 irreducible k-points): 4 s on 4 vCPUs (Intel Xeon).", "Together these used 10 vCPU-minutes."]}}